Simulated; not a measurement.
{"formula": "CaIn2SnTe4", "space_group": "P2/m", "property": "orbital make-up of the electronic states", "method": {"name": "r²SCAN+rVV10, with Löwdin's projections of the states", "program": "our DFT code", "known_error": "In our tests on 61 crystals, our DFT code and VASP agreed within 0.05 eV on a centre and 1 point on a share nine times in ten, but another choice of orbitals often changes a share by 10 to 60% of itself, and typically moves a centre by 0.1 eV, or by 0.3 for an early metal's d and 0.7 for a metal's p."}, "notes": ["Our DFT code projects the states on free atoms' orbitals, made orthogonal by Löwdin's method, and our own script averages over energy, so counts and shares are approximate.", "A shell's centre is the mean energy of the middle 80% of its filled states, over all its element's atoms, and its marks are the means around their 10% and 90% points. Its count includes its share of the bonds, so a formally empty shell has one too.", "Energies are from the Fermi level, and states are counted down to −17 eV. A shell may have gaps between its marks, so its centre is a mean and needn't be a level. Weight in a distant band can pull a mark far out, and the centre too.", "Densities of states are of both spins, and are converged to about 5%, except beside narrow peaks and in dips. Those at the Fermi level are averaged over about 0.1 eV, so beside a steep edge they take in its tail.", "The rest of the states lies in shells that aren't named, such as most elements' outer s, or in no orbital, as between the atoms. Most metals' empty p shells aren't projected on, so their neighbours' counts and shares take in part of that weight.", "The empty d shell of Ca is projected on for the shares, and not for the counts.", "The d shell of Ca is wide enough to take in part of the neighbours' states, so its weight at the Fermi level can be too high.", "These states are calculated without spin–orbit coupling, which would split In 5p, Sn 5p and Te 5p."], "values": {"filled_shells": {"In 5s": {"electrons_per_atom": 1.5, "centre_eV": -4.42, "lower_mark_eV": -8.0, "upper_mark_eV": -0.2}, "In 5p": {"electrons_per_atom": 1.5, "centre_eV": null, "lower_mark_eV": null, "upper_mark_eV": -1.7}, "Sn 5s": {"electrons_per_atom": 1.8, "centre_eV": -6.3, "lower_mark_eV": -9.2, "upper_mark_eV": -1.1}, "Sn 5p": {"electrons_per_atom": 2.0, "centre_eV": null, "lower_mark_eV": null, "upper_mark_eV": -0.9}, "Te 5s": {"electrons_per_atom": 1.7, "centre_eV": -11.37, "lower_mark_eV": -12.0, "upper_mark_eV": -8.5}, "Te 5p": {"electrons_per_atom": 4.5, "centre_eV": -2.82, "lower_mark_eV": -5.5, "upper_mark_eV": -1.2}}, "states_at_the_fermi_level_per_eV_per_atom": 0.49, "mean_states_per_eV_per_atom_in_ranges_from_the_fermi_level": {"−1.5 to 0 eV": 0.34, "−0.3 to 0 eV": 0.5, "0 to 0.3 eV": 0.36, "0 to 1.5 eV": 0.18}, "shares_at_the_fermi_level_percent": {"Te 5p": 41, "In 5s": 32, "Ca 3d": 7, "Sn 5p": 7, "In 5p": 3, "Sn 5s": 3, "Te 5s": 2, "the rest": 4}, "states_at_the_fermi_level_per_eV_per_atom_of_its_element": {"Ca 3d": 0.28, "In 5s": 0.63, "In 5p": 0.068, "Sn 5s": 0.11, "Sn 5p": 0.28, "Te 5s": 0.016, "Te 5p": 0.4}}, "structure": {"cell": {"a": 7.673, "b": 4.404, "c": 7.761, "beta": 109}, "sites": [["Ca", "1a", 0, 0, 0], ["In", "1f", 0, 0.5, 0.5], ["In", "1g", 0.5, 0, 0.5], ["Sn", "1e", 0.5, 0.5, 0], ["Te", "2m", 0.2475, 0, 0.7469], ["Te", "2n", 0.2491, 0.5, 0.252]], "relaxed_in": "r²SCAN+rVV10", "starting_structure": "a calculated one from the Alexandria database"}, "ground_state": {"method": "r²SCAN+rVV10", "program": "our DFT code", "energy_above_hull_meV_per_atom": 96, "magnetic_order": "none"}, "notes_on_the_results": {"notes": ["Part of In 5p lies far down, among the s bands, which pull its lower mark down to −11.6 eV, and can pull its centre too, which comes out at −4.95 eV, so neither is given as a value.", "Part of Sn 5p lies far down, among the s bands, which pull its lower mark down to −10.2 eV, and can pull its centre too, which comes out at −3.74 eV, so neither is given as a value.", "Within 1.5 eV of the Fermi level the density of states, per eV and atom and averaged over about 0.1 eV, is highest (0.72) at the lower end of that range. Within 1.5 eV of the Fermi level it is lowest (0.003) at +1.10 eV."]}, "run_times": {"this_property": ["Our DFT code, r²SCAN+rVV10 single point with density of states, 2 runs (8 atoms, 200 k-points, 1,215-point k-mesh for the density of states): 32 to 33 s each on 16 vCPUs (AMD EPYC).", "Of these, the runs added for the analysis of the shells (methods run: r²SCAN+rVV10) used 8.8 vCPU-minutes.", "Of these, the runs added for the analysis of the Fermi level (methods run: r²SCAN+rVV10) used 8.5 vCPU-minutes.", "A calculation may also rest on runs that weren't added for it."]}}